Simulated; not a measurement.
{"formula": "Rb3CePa2Te6", "space_group": "C2/m", "property": "electric field gradients and quadrupole couplings", "method": {"name": "r²SCAN+rVV10", "program": "dft", "known_error": "In our tests on 74 crystals, none a known magnet or with a U, 83 quadrupole couplings lay typically 10% from the measured ones, but small ones can be far off, and in four salts with nearly degenerate d orbitals Fe's Mössbauer splittings were mostly 1.6 to 3 times too large."}, "notes": ["The gradients are for atoms at rest. Vzz is the tensor's principal value of largest size. A coupling is the size of eQVzz/h, for the isotope's tabulated quadrupole moment Q (Stone, IAEA, INDC(NDS)-0833, 2021). A site's number counts its element's sites in the structure's order.", "Spin–orbit coupling is left out, which can move the gradients at and beside Ce, Pa and Te. In our tests it moved some heavy elements' by next to nothing, and Bi's in Bi₂Se₃ by over half.", "The gradients are those of the magnetic state, whose order, uneven filling of the orbitals or slight distortion can give a site a gradient or an asymmetry that the structure's symmetry forbids. Where it makes a site's atoms differ, the largest is given. An NQR line leaves out the hyperfine field of that order, which would split it.", "The remaining notes are on the crystal's structure and ground state.", "Few compounds of Pa have been made, so a missing competing phase is likelier than usual.", "r²SCAN leaves the 4f electron of trivalent Ce at the Fermi level, which can make an insulator a metal. A partly filled 4f shell has several states in r²SCAN, and a calculation can end in one that is up to 0.1 eV per atom above the lowest.", "A partly filled 5f shell has several states in r²SCAN, and a calculation can end in one that is up to 0.1 eV per atom above the lowest, with another gap and another ranking of the magnetic orders. In our tests, r²SCAN's volumes for metals with moments on uranium, plutonium or americium ran from 6% too small to 15% too large.", "The ground state's moments on protactinium are the spins alone, without the orbital moments that spin–orbit coupling brings. The real moments on protactinium, and their order, may be quite different, and in many such metals they vanish.", "DFT can miss strong correlation in the 5f bands of protactinium, so the real states at the Fermi level may be quite different.", "r²SCAN+rVV10 can give a metal moments that are too large, or that the real one lacks, and can choose the wrong order."], "caution": "Some of these results are doubtful; see the notes after them.", "values": {"sites": {"Rb1": {"Vzz_1e21_V_per_m2": -3.18, "asymmetry": 0.11, "Vzz_axis": "at 40° to its shortest bond (to Te)", "isotope": "87Rb", "quadrupole_coupling_size_MHz": 10.3, "highest_NQR_line_MHz": 5.14}, "Rb2": {"Vzz_1e21_V_per_m2": -3.14, "asymmetry": 0.03, "Vzz_axis": "at 44° to its shortest bond (to Te)", "isotope": "87Rb", "quadrupole_coupling_size_MHz": 10.1, "highest_NQR_line_MHz": 5.07}, "Ce": {"Vzz_1e21_V_per_m2": null}, "Pa": {"Vzz_1e21_V_per_m2": null}, "Te1": {"Vzz_1e21_V_per_m2": 0.41, "asymmetry": 0.26}, "Te2": {"Vzz_1e21_V_per_m2": -0.61, "asymmetry": 0.85}}}, "structure": {"cell": {"a": 7.938, "b": 13.587, "c": 8.924, "beta": 106.78}, "sites": [["Rb", "2a", 0, 0, 0], ["Rb", "4g", 0, 0.3352, 0], ["Ce", "2d", 0, 0.5, 0.5], ["Pa", "4h", 0, 0.166, 0.5], ["Te", "4i", 0.2315, 0, 0.7098], ["Te", "8j", 0.2403, 0.3303, 0.7094]], "relaxed_in": "r²SCAN+rVV10", "starting_structure": "a calculated one from the Alexandria database"}, "ground_state": {"method": "r²SCAN+rVV10", "program": "dft", "energy_above_hull_meV_per_atom": 27, "magnetic_order": "ferromagnetic"}, "notes_on_the_results": {"notes": ["In 10²¹ V/m², Vzz comes out as +1.21 (asymmetry 0.60) at Ce and −7.83 (asymmetry 0.02) at Pa. That isn't given as a value, since the f shell may be partly filled, and this calculation can't be relied on for which of its orbitals are filled.", "At Te1 and Te2, a coarser mesh of k-points may change the gradient by up to a quarter, or by 0.04 × 10²¹ V/m² where it is small.", "Where the asymmetry is near 1, Vzz's sign and axis say little."]}, "run_times": {"this_property": ["r²SCAN+rVV10 single point with electric field gradients, 2 runs (12 atoms, spin-polarised): 7.3 min (192 k-points) and 18 min (448 k-points) on 16 vCPUs (Intel Xeon)."]}}